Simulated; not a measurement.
{"material": "amorphous Sc₀.₆Ti₀.₄O₁.₂₄N₀.₃₁ on GaN", "family": "amorphous insulators on GaN and silicon carbide", "design": {"channel": "GaN", "host": "Sc", "guest": "Ti", "share": 0.4, "nitrogen": 0.2}, "what": "one cell of amorphous Sc₀.₆Ti₀.₄O₁.₂₄N₀.₃₁", "formula": "Sc25Ti17N13O52", "method": "Quenched from the melt with the learned potential PET-MAD, which also gave the vibrations, and relaxed with its cell in r²SCAN (our DFT code). The gap with vibrations is from one snapshot, so its difference from the gap at rest is noisy. A gap is at Γ. It passes over one filled level for every 20 anions, and up to as many empty ones that are spread over fewer than ten atoms. The optical permittivity is from r²SCAN in VASP.", "check_against_measurements": {"summary": "Barriers for holes were compared with 18 photoemission values from three groups, mostly of simple oxides on GaN. A change of insulator within one group's values was 0.63 eV off, against 1.03 eV for predicting no change, but among the metal oxides alone it was hardly better than predicting no change. Barriers for electrons failed the same check (1.6 eV off, no better than no change), and oxynitrides, the interface's own dipole and the other properties are unchecked.", "properties": {"barrier for holes": {"bar": "missed, with an error in a change of 0.63 eV, where 0.5 was allowed and predicting no change gives 1.03", "least_change_taken_as_resolved": "0.65 eV"}}, "failed": {"barrier for electrons": "an error in a change of 1.63 eV, against a bar of 0.50 and 1.60 for predicting no change"}}, "known_limit": "Against 12 measured cases on GaN and SiC, ten of this method's conduction edges were within about 0.8 eV, as often high as low. MgO's was about 3 eV too low, and that of an oxide of Al and Ti 1.5 eV too high. So a change in the barrier for electrons between insulators was no better than predicting none.", "caveats": ["By our own rule, a cell is partly crystallised if its cations' strongest Bragg peak is over half a perfect crystal's. Glassy ones have 0.15 to 0.4 of it, and some lie between.", "The hybrid's gaps of these glasses can miss those of real films by about 2 eV either way. Silica's is 9.9 eV against a measured 8.9 (Afanas'ev and Stesmans, 2000), and MgO's barriers on GaN are 2.3 eV for holes and 0.1 for electrons, against a measured 1.2 and 2.8 (Supardan and colleagues, 2019)."], "quench_ps": 14.1, "partly_crystallised": false, "density_g_cm3": 3.712, "optical_permittivity_zz": 5.085, "gap_ev": {"r2scan": 2.873, "hse06": 3.858, "dielectric_dependent_pbe0": 4.162, "dielectric_dependent_pbe0_with_vibrations": 4.108}, "cations": {"Sc": {"anions_around": 5.92, "median_bond_angstrom": 2.14}, "Ti": {"anions_around": 5.118, "median_bond_angstrom": 1.911}}, "largest_force_left_ev_angstrom": 0.029, "structure_from_learned_potential": {"lattice_angstrom": [[10.981, 0.0, 0.0], [0.0, 10.981, 0.0], [0.0, 0.0, 10.981]], "sites_fractional": [["Sc", 0.6821, 0.0346, 0.4189], ["O", 0.5835, 0.648, 0.7146], ["O", 0.0052, 0.2672, 0.4707], ["Sc", 0.0098, 0.5554, 0.9089], ["Ti", 0.7798, 0.394, 0.8823], ["O", 0.3817, 0.3695, 0.0758], ["O", 0.8763, 0.061, 0.3721], ["Ti", 0.8203, 0.5879, 0.698], ["O", 0.1654, 0.4428, 0.8654], ["O", 0.3616, 0.2518, 0.4221], ["O", 0.7818, 0.0379, 0.6345], ["O", 0.6779, 0.8516, 0.5397], ["O", 0.3355, 0.1326, 0.2162], ["N", 0.0831, 0.1442, 0.7946], ["Ti", 0.4793, 0.0245, 0.1597], ["Sc", 0.4052, 0.5583, 0.4346], ["Ti", 0.481, 0.531, 0.1393], ["O", 0.5674, 0.4771, 0.4506], ["Sc", 0.8687, 0.7297, 0.1498], ["Sc", 0.6871, 0.1833, 0.6928], ["O", 0.8898, 0.2807, 0.2211], ["Sc", 0.9521, 0.4523, 0.1686], ["Sc", 0.4839, 0.4828, 0.7101], ["Ti", 0.7771, 0.908, 0.7338], ["O", 0.9169, 0.4063, 0.9863], ["O", 0.5391, 0.1144, 0.8253], ["O", 0.6879, 0.1925, 0.3297], ["Sc", 0.9415, 0.095, 0.1785], ["N", 0.7858, 0.2713, 0.558], ["O", 0.558, 0.0891, 0.5417], ["O", 0.3473, 0.487, 0.5875], ["N", 0.334, 0.8995, 0.1882], ["Sc", 0.4809, 0.2502, 0.9557], ["Sc", 0.1947, 0.2211, 0.1143], ["O", 0.1461, 0.6671, 0.573], ["Ti", 0.699, 0.4203, 0.5391], ["O", 0.4701, 0.7249, 0.4951], ["N", 0.8582, 0.7583, 0.6956], ["O", 0.7348, 0.7662, 0.0359], ["Ti", 0.2119, 0.5339, 0.2215], ["Sc", 0.9597, 0.3006, 0.6577], ["O", 0.7923, 0.4189, 0.3834], ["Sc", 0.181, 0.2312, 0.4931], ["Sc", 0.3277, 0.5041, 0.9375], ["Ti", 0.1802, 0.024, 0.8729], ["Ti", 0.2473, 0.9991, 0.296], ["O", 0.7991, 0.1277, 0.0563], ["Sc", 0.2264, 0.2683, 0.79], ["N", 0.9739, 0.8302, 0.4909], ["O", 0.14, 0.3942, 0.1595], ["Ti", 0.4952, 0.956, 0.8588], ["Sc", 0.044, 0.7847, 0.6727], ["Sc", 0.2261, 0.8108, 0.0626], ["O", 0.8025, 0.5806, 0.8769], ["Sc", 0.4461, 0.2911, 0.2492], ["O", 0.8817, 0.9196, 0.1487], ["O", 0.2891, 0.1549, 0.9418], ["O", 0.5499, 0.9511, 0.0215], ["O", 0.139, 0.0469, 0.5011], ["O", 0.0138, 0.637, 0.0675], ["N", 0.3327, 0.8709, 0.9131], ["O", 0.7024, 0.4517, 0.718], ["N", 0.5126, 0.5733, 0.9846], ["O", 0.5232, 0.6509, 0.2577], ["N", 0.312, 0.1442, 0.6439], ["O", 0.409, 0.8761, 0.6831], ["N", 0.8315, 0.2567, 0.7972], ["O", 0.1251, 0.689, 0.8145], ["O", 0.7867, 0.7375, 0.3287], ["Ti", 0.4476, 0.2064, 0.557], ["N", 0.5401, 0.1767, 0.1249], ["O", 0.28, 0.6746, 0.3383], ["Ti", 0.8118, 0.7515, 0.493], ["Ti", 0.8484, 0.2609, 0.3969], ["O", 0.045, 0.1651, 0.0444], ["O", 0.8051, 0.5542, 0.1765], ["O", 0.2811, 0.6165, 0.0904], ["Ti", 0.0132, 0.9719, 0.4147], ["O", 0.5492, 0.3167, 0.6298], ["O", 0.1506, 0.3458, 0.636], ["O", 0.1147, 0.1162, 0.269], ["O", 0.9637, 0.4953, 0.7113], ["O", 0.3488, 0.4572, 0.2864], ["O", 0.3341, 0.9389, 0.433], ["O", 0.3988, 0.3668, 0.8266], ["Sc", 0.6942, 0.5651, 0.3174], ["Sc", 0.113, 0.7133, 0.4005], ["O", 0.6528, 0.3345, 0.9667], ["N", 0.1791, 0.9119, 0.7169], ["Ti", 0.5484, 0.783, 0.6291], ["N", 0.6235, 0.8625, 0.8027], ["Sc", 0.6442, 0.6801, 0.9083], ["O", 0.5898, 0.4169, 0.2057], ["Sc", 0.4363, 0.8057, 0.3267], ["Sc", 0.7493, 0.948, 0.0252], ["Ti", 0.2853, 0.7811, 0.7837], ["Sc", 0.706, 0.2652, 0.1468], ["N", 0.775, 0.5905, 0.5303], ["O", 0.8501, 0.9713, 0.8702], ["O", 0.3435, 0.6132, 0.7824], ["O", 0.0633, 0.5709, 0.3003], ["Sc", 0.1886, 0.5288, 0.6853], ["O", 0.1102, 0.8818, 0.3032], ["O", 0.112, 0.9329, 0.99], ["Ti", 0.2793, 0.985, 0.5971], ["Sc", 0.9277, 0.1408, 0.9051], ["O", 0.5618, 0.956, 0.2916]]}, "structure_after_r2scan": {"lattice_angstrom": [[10.846, -0.18, -0.142], [-0.18, 10.781, 0.022], [-0.142, 0.022, 11.297]], "sites_fractional": [["Sc", 0.6658, 0.0359, 0.4137], ["O", 0.587, 0.6534, 0.7114], ["O", 0.0003, 0.2758, 0.4713], ["Sc", 0.0157, 0.5631, 0.9077], ["Ti", 0.7828, 0.3963, 0.8829], ["O", 0.377, 0.3723, 0.0604], ["O", 0.8591, 0.0642, 0.3827], ["Ti", 0.8188, 0.5913, 0.6969], ["O", 0.1666, 0.4405, 0.8614], ["O", 0.3564, 0.2456, 0.4232], ["O", 0.7851, 0.0384, 0.6578], ["O", 0.6732, 0.8588, 0.5258], ["O", 0.3252, 0.1331, 0.212], ["N", 0.082, 0.1452, 0.8029], ["Ti", 0.4668, 0.0193, 0.1525], ["Sc", 0.4046, 0.5467, 0.4317], ["Ti", 0.4781, 0.5312, 0.1334], ["O", 0.563, 0.4577, 0.4335], ["Sc", 0.882, 0.7349, 0.1529], ["Sc", 0.6842, 0.1818, 0.6985], ["O", 0.8827, 0.281, 0.2316], ["Sc", 0.9569, 0.443, 0.1699], ["Sc", 0.4862, 0.4836, 0.7079], ["Ti", 0.7893, 0.9127, 0.757], ["O", 0.9231, 0.4074, 0.9881], ["O", 0.5428, 0.1171, 0.8272], ["O", 0.6566, 0.2035, 0.3326], ["Sc", 0.9468, 0.106, 0.1867], ["N", 0.7813, 0.271, 0.5609], ["O", 0.5553, 0.0841, 0.5455], ["O", 0.3493, 0.4818, 0.584], ["N", 0.3213, 0.8906, 0.1839], ["Sc", 0.4823, 0.2515, 0.952], ["Sc", 0.2248, 0.2401, 0.0926], ["O", 0.149, 0.665, 0.5694], ["Ti", 0.6935, 0.4197, 0.5365], ["O", 0.4684, 0.7197, 0.4924], ["N", 0.8587, 0.764, 0.6978], ["O", 0.7478, 0.7656, 0.0363], ["Ti", 0.2183, 0.5343, 0.2186], ["Sc", 0.958, 0.303, 0.6599], ["O", 0.7912, 0.4214, 0.3888], ["Sc", 0.1732, 0.2226, 0.4898], ["Sc", 0.3326, 0.5085, 0.9303], ["Ti", 0.1816, 0.0202, 0.8674], ["Ti", 0.2388, 0.9906, 0.2906], ["O", 0.8032, 0.1349, 0.0614], ["Sc", 0.2298, 0.2684, 0.7849], ["N", 0.9726, 0.8243, 0.489], ["O", 0.1406, 0.3971, 0.1511], ["Ti", 0.5007, 0.9543, 0.8636], ["Sc", 0.0446, 0.7811, 0.6633], ["Sc", 0.2087, 0.7988, 0.0502], ["O", 0.8118, 0.5826, 0.8743], ["Sc", 0.4707, 0.284, 0.2727], ["O", 0.8818, 0.9275, 0.1633], ["O", 0.2982, 0.1546, 0.9353], ["O", 0.5517, 0.952, 0.0239], ["O", 0.1191, 0.0428, 0.5249], ["O", 0.0376, 0.6702, 0.0547], ["N", 0.3365, 0.8641, 0.9112], ["O", 0.6993, 0.4525, 0.7185], ["N", 0.518, 0.5787, 0.9863], ["O", 0.5226, 0.6495, 0.2567], ["N", 0.3116, 0.1421, 0.644], ["O", 0.4106, 0.8739, 0.6784], ["N", 0.8341, 0.2609, 0.8002], ["O", 0.1295, 0.6863, 0.809], ["O", 0.7888, 0.7337, 0.3284], ["Ti", 0.4451, 0.2033, 0.5556], ["N", 0.532, 0.1774, 0.1239], ["O", 0.279, 0.6656, 0.3393], ["Ti", 0.8061, 0.7559, 0.4886], ["Ti", 0.8428, 0.2626, 0.4057], ["O", 0.0587, 0.1683, 0.0621], ["O", 0.817, 0.5545, 0.1756], ["O", 0.2915, 0.6118, 0.0892], ["Ti", 0.0055, 0.9755, 0.4142], ["O", 0.5474, 0.318, 0.6276], ["O", 0.1488, 0.3409, 0.6352], ["O", 0.1014, 0.1044, 0.3076], ["O", 0.9645, 0.4995, 0.7088], ["O", 0.3515, 0.4468, 0.2791], ["O", 0.3203, 0.94, 0.4291], ["O", 0.4033, 0.3688, 0.8242], ["Sc", 0.6961, 0.5604, 0.3079], ["Sc", 0.1088, 0.7073, 0.3989], ["O", 0.657, 0.3349, 0.9693], ["N", 0.1802, 0.9111, 0.7189], ["Ti", 0.5489, 0.786, 0.6209], ["N", 0.6289, 0.8646, 0.8104], ["Sc", 0.6528, 0.6821, 0.9079], ["O", 0.5927, 0.4195, 0.1988], ["Sc", 0.4304, 0.7981, 0.3218], ["Sc", 0.7516, 0.9519, 0.0356], ["Ti", 0.2899, 0.7799, 0.7804], ["Sc", 0.7029, 0.2664, 0.1427], ["N", 0.7672, 0.592, 0.5335], ["O", 0.8603, 0.9769, 0.8918], ["O", 0.3474, 0.6105, 0.7749], ["O", 0.062, 0.5686, 0.2873], ["Sc", 0.1891, 0.5266, 0.6806], ["O", 0.0995, 0.8725, 0.3056], ["O", 0.1107, 0.9345, 0.9824], ["Ti", 0.2739, 0.9818, 0.5962], ["Sc", 0.9371, 0.1545, 0.9191], ["O", 0.5497, 0.9563, 0.2856]]}, "run_times": ["r²SCAN and HSE06 on the channel's crystal in our DFT code (4 atoms): 11 s on 16 vCPUs (Intel Xeon).", "melt, quench and vibrations of the glass with PET-MAD, 6 runs (107 atoms): 1,372 to 1,463 s each on 4 vCPUs (Intel Xeon).", "r²SCAN relaxation of the glass in our DFT code, 6 runs (107 atoms): 263 to 483 s each on 16 vCPUs (AMD EPYC, Intel Xeon).", "levels of the glass in our DFT code, once with HSE06 and twice with dielectric-dependent PBE0, 6 runs (107 atoms): 441 to 778 s each on 16 vCPUs (Intel Xeon).", "melt and quench of the insulator on the channel with PET-MAD, 10 runs (291 atoms): 574 to 1,604 s each on 16 vCPUs (AMD EPYC, Intel Xeon).", "r²SCAN relaxation of the stack in our DFT code, 10 runs (381 atoms): 339 to 1,363 s each on 16 vCPUs (Intel Xeon)."]}